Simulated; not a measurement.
{"step": "N(CH3)2* → CH3NCH2* + H*", "face": "CoSi₂(111)", "about": "Part of a network of reactions for the thermal atomic layer deposition of CoSi2 on itself. The slab was cut from the crystal at rev-vdW-DF2's lattice (a = 5.349 Å), and is 10.7 Å thick, with its lowest 50% of atoms held and Si outermost. In rev-vdW-DF2 it had the lowest surface energy of 18 endings of 9 low-index faces that aren't polar, each in its smallest cell, at chemical potentials midway between those of the film's equilibria with its two neighbouring solids. In rev-vdW-DF2's tests of this slab with Cl, CO and an adatom, a finer k-mesh than the energies' moved an energy of adsorption by up to 0.02 eV (1.6%), a wider cell (where the site was the same) by 0.01 eV (1.2%), and more held layers by 0.09 eV (7.5%), where the percentages are of those energies' mean size.", "method": "Plane-wave PAW DFT in our DFT code. rev-vdW-DF2 made the structures and vibrations, from starts that learned potentials proposed, and r²SCAN+rVV10, optB88-vdW and RPBE are single points on those structures. optB88-vdW is close kin to rev-vdW-DF2, so their agreement shows little, and RPBE has no dispersion, so it binds large fragments too weakly. A star marks what is adsorbed. Each fragment is alone in its cell on a clean face, where a film that grows is crowded and rough. Energies are electronic, with no zero-point energy unless they say so. The slab is Co36Si72, with its lowest 54 atoms held, in a cell of 1.12 nm² by 27.5 Å, with a dipole correction. Its k-mesh is 2×2 shifted for structures and 3×3 shifted for energies, which are extrapolated from a Gaussian smearing of 0.2 eV. Each energy had a search for lower electronic states. rev-vdW-DF2's also tested for a magnet, and the other methods have spin only where it found one. Wavenumbers are with the slab held still, so by the reduced mass the stretch of a bond to one of its atoms is too low, by up to about half where that atom is much the lighter. Reactants and products are each at their lowest found, and apart, from runs that aren't among those timed here. Atoms count as bonded within 1.22 times the sum of their covalent radii plus 0.1 Å, and hollows of different stacking aren't told apart.", "search": "The learned potential PET-MAD began 18 scans and 40 guesses with the bonds half made, and refined the lowest, which it also tried at 24 other places. Another learned potential climbed from 32 copies of the lowest tops. DFT tried 4 of the lowest paths, and a lower one may exist. Moves between sites and conformers are taken to be faster than the step. One calculator jumped between all these structures, which is the likely cause of any warning on its trajectory's energy.", "known_errors": ["Against 15 barriers of small molecules on Ru, Rh, Ir and NiAl, derived from measurements (three are those of functionals that match molecular beams, one of them RPBE), the mean absolute error was 0.41 eV (46% of the mean size) in rev-vdW-DF2, 0.50 (55%) in r²SCAN+rVV10, 0.35 (39%) in optB88-vdW and 0.16 (18%) in RPBE. On average rev-vdW-DF2 put the 7 from the gas 0.56 eV (77%) too low, the 5 splittings on the surface 0.29 eV (31%) too low and the 3 recombinations 0.28 eV (22%) too high. In rev-vdW-DF2, 29 differences between them of over 0.2 eV (0.87 on average) were 58% off, and 86% had the right sign. So rev-vdW-DF2 missed our pass mark (0.2 eV and 25%, with differences under 50% off and 85% right in sign). RPBE met it. Trends between faces are barely tested. No measured case had a halogen, a precursor or a large ligand, or was on Mo or a silicide.", "A random 162 steps were searched again on PET-MAD alone, about three times as hard and from another seed. In rev-vdW-DF2 its top was over 0.1 eV lower (about 14% of a typical barrier) in 24, and that much higher in 11. Only 10 of the lower ones were converged saddles that lead to the products, and those were at most 0.5 eV lower.", "As a test of the program alone, VASP made r²SCAN+rVV10 single points on the same structures for 1099 steps of smaller fragments without spin. Its barriers differed from our DFT code's by a mean 0.004 eV (0.6% of their mean size), and by at most 0.03."], "outcome": "The top is a saddle that was converged on DFT's forces, with a negative curvature along its mode. DFT relaxations from its two sides gave the structures before and after it. Those could stop at 0.05 eV/Å, so either may be a shelf and no true minimum.", "top_above_the_reactants_eV": {"rev-vdW-DF2": 1.22, "r²SCAN+rVV10": 1.34, "optB88-vdW": 1.19, "RPBE": 1.15, "range": "0.19 eV, 16% of their mean size (0.15 eV without RPBE)"}, "reaction_energy_eV": {"rev-vdW-DF2": 0.3, "r²SCAN+rVV10": 0.22, "optB88-vdW": 0.34, "RPBE": 0.37, "range": "0.15 eV, 49% of their mean size (0.12 eV without RPBE)", "signs": "agree"}, "rates": {"about": "By transition-state theory, at kT/h over the highest in free energy of the top and the two sides, with no tunnelling, diffusion or count of equivalent paths. Where two fragments meet, a constant is per site, and is to be multiplied by both coverages. The adsorbate's atoms vibrate harmonically on a rigid slab, with imaginary modes and those under 50 cm⁻¹ raised to that, which understates the entropy of what is loosely bound.", "°C": [200, 300, 400], "forward": {"rev-vdW-DF2_zero_point_change_to_the_top_eV": -0.19, "rev-vdW-DF2_prefactor_over_the_top_at_300_°C_per_s": "2.8e+13", "log10_rate_constant_per_s": {"rev-vdW-DF2": [2.4, 4.4, 5.8], "r²SCAN+rVV10": [1.1, 3.3, 4.9], "optB88-vdW": [2.7, 4.6, 6.0], "RPBE": [3.1, 4.9, 6.3], "range": [2.0, 1.6, 1.4], "range_without_RPBE": [1.6, 1.3, 1.1]}}, "backward": {"rev-vdW-DF2_zero_point_change_to_the_top_eV": -0.04, "rev-vdW-DF2_prefactor_over_the_top_at_300_°C_per_s": "5.4e+13", "log10_rate_constant_per_s": {"rev-vdW-DF2": [4.3, 6.0, 7.2], "r²SCAN+rVV10": [2.2, 4.3, 5.7], "optB88-vdW": [5.0, 6.6, 7.7], "RPBE": [5.7, 7.2, 8.2], "range": [3.5, 2.9, 2.5], "range_without_RPBE": [2.8, 2.3, 2.0]}}}, "in_rev-vdW-DF2": {"apart": {"N(CH3)2*": "N to 1 Co and 1 Si", "CH3NCH2*": "C to 1 Si; N to 1 Co and 1 Si", "H*": "H to 1 Co and 1 Si"}, "along_the_path": {"before": {"eV_against_the_top_on_the_structures_mesh": -1.18, "parting_C6–H8_Å": 1.1, "bonded": "N to 1 Co and 1 Si"}, "top": {"eV_against_the_top_on_the_structures_mesh": 0.0, "parting_C6–H8_Å": 1.73, "bonded": "N to 1 Si; H to 1 Si"}, "after": {"eV_against_the_top_on_the_structures_mesh": -0.2, "parting_C6–H8_Å": 3.56, "bonded": "N to 1 Si; H to 1 Si"}}, "at_the_top": {"bonds_to_the_slab_Å": {"N5–Si(s)": [1.87], "H8–Si(s)": [1.63]}, "own_bonds_Å": {"C1–H2": 1.1, "C1–H3": 1.1, "C1–H4": 1.1, "C1–N5": 1.47, "N5–C6": 1.32, "C6–H7": 1.09, "C6–H9": 1.09}, "bader_charge_e": -0.75, "bader_charges_e": {"C1": 0.31, "H2": 0.04, "H3": 0.04, "H4": 0.02, "N5": -1.39, "C6": 0.53, "H7": 0.06, "H8": -0.44, "H9": 0.08}, "work_function_eV": {"clean": 5.15, "with_it": 4.25}, "largest_move_of_a_slab_atom_Å": 0.19, "wavenumbers_cm-1": "601i 72 110 128 202 252 302 379 537 642 777 913 1013 1069 1096 1212 1295 1391 1406 1418 1441 1513 2926 2987 2994 3029 3101", "structure_Å": "C1 0.00 0.00 2.61; H2 0.62 -0.90 2.75; H3 -0.92 -0.29 2.08; H4 -0.27 0.42 3.59; N5 0.76 0.99 1.84; C6 0.87 2.22 2.31; H7 0.52 2.43 3.33; H8 -0.28 3.26 1.55; H9 1.63 2.88 1.88; Si(s) 1.19 0.58 0.06; Si(s) -0.66 3.77 0.05"}}, "run_times": ["a search for a fragment's poses with the learned potential PET-MAD (117 atoms): 718 s on 16 vCPUs (AMD EPYC).", "a search for a step's saddles with the learned potential PET-MAD (117 atoms): 1,703 s on 16 vCPUs (AMD EPYC).", "rev-vdW-DF2 search for a saddle and its ends in our DFT code, with the learned potential PET-MAD choosing the steps, 2 runs (117 atoms): 779 to 1,043 s each on 16 vCPUs (AMD EPYC).", "rev-vdW-DF2 relaxation of a slab in our DFT code (108 atoms): 32 s on 16 vCPUs (AMD EPYC).", "rev-vdW-DF2 single point on a slab in our DFT code, with a search for lower electronic states, 3 runs (108 to 117 atoms): 19 to 410 s each on 16 vCPUs (AMD EPYC).", "r²SCAN+rVV10 single point on a slab in our DFT code, with a search for lower electronic states, 2 runs (108 to 117 atoms): 115 to 205 s each on 16 vCPUs (AMD EPYC).", "optB88-vdW single point on a slab in our DFT code, with a search for lower electronic states, 2 runs (108 to 117 atoms): 45 to 70 s each on 16 vCPUs (AMD EPYC).", "RPBE single point on a slab in our DFT code, with a search for lower electronic states, 2 runs (108 to 117 atoms): 34 to 54 s each on 16 vCPUs (AMD EPYC).", "searches for saddles and their ends with a learned potential, and not DFT (117 atoms): 23 s on one shared H100.", "rev-vdW-DF2 force constants of an adsorbate by finite differences in our DFT code, 2 runs (117 atoms): 530 to 545 s each on 16 vCPUs (AMD EPYC)."]}